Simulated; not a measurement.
{"formula": "SrCdIn2Cl6", "space_group": "P4mm", "property": "spin–orbit splittings at the band edges", "method": {"name": "r²SCAN with spin–orbit coupling", "program": "dft", "known_error": "In our tests on 11 semiconductors with no atom heavier than tellurium, r²SCAN's split-off energies were typically 5% under the measured ones (in Carrier and Wei, arXiv:cond-mat/0403409), while its gaps are usually too narrow, and its spin splittings have had only one test against measurement (Sakano et al., arXiv:1205.3005)."}, "notes": ["The bands, and so the gap, were made self-consistent with spin–orbit coupling, with no atom moved.", "The remaining notes are on the crystal's structure and ground state.", "The gap of a halide in r²SCAN+rVV10 is typically 25 to 35% too narrow, by our tests."], "structure": {"cell": {"a": 7.423, "c": 5.677}, "sites": [["Sr", "1a", 0, 0, 0], ["Cd", "1b", 0.5, 0.5, 0.0046], ["In", "2c", 0.5, 0, 0.5767], ["Cl", "1a", 0, 0, 0.4866], ["Cl", "1b", 0.5, 0.5, 0.4382], ["Cl", "4d", 0.262, 0.262, 0.8918]], "relaxed_in": "r²SCAN+rVV10", "starting_structure": "a calculated one from the Alexandria database"}, "values": {"r²SCAN_gap_without_the_coupling_eV": 3.59, "r²SCAN_gap_with_the_coupling_eV": 3.56, "valence_top_at": "M", "conduction_bottom_at": "Z", "valence_spin_splitting_meV": 0, "valence_spin_splitting_coefficient_α_eV_Å": "under 0.05", "conduction_spin_splitting_meV": 0, "conduction_spin_splitting_coefficient_α_eV_Å": 0.08}, "ground_state": {"method": "r²SCAN+rVV10", "program": "dft", "energy_above_hull_meV_per_atom": 99, "magnetic_order": "none"}, "notes_on_the_results": {"notes": ["Without the coupling, neither edge is a threefold level that lies clear of the other bands, so no split-off energy is given.", "Spins at the valence edge: the band's two branches lie within 1 meV of each other. Near M they have no splitting that is linear in k, or one with a coefficient under 0.05 eV Å. The fit gives about 0.043, which is too small to be resolved here.", "Spins at the conduction edge: the band's two branches lie within 1 meV of each other. Near Z they part by 2αk, with a linear coefficient α of 0.08 eV Å across [0 0 1] and next to nothing along it. The spins circle round the point at right angles to k, in Rashba's pattern. Their component along any one axis makes up at most 50% of their squared length, with each direction of k weighted by its splitting squared. Rashba's pattern makes up 100% of the spins' squared length, with the same weights."]}, "run_times": {"this_property": ["r²SCAN single point, 2 runs (10 atoms): 8 s (36 k-points) and 15 s (175 k-points) on 4 vCPUs (Intel Xeon).", "r²SCAN single point with band energies, 3 runs (10 atoms, 36 k-points): from 8 s (bands at 6 k-points) to 20 s (bands at 40 k-points) on 4 vCPUs (Intel Xeon), summing to 45 s.", "r²SCAN+SOC single point with band energies (10 atoms, 36 k-points, with a search for the band edges over many further k-points): 44 s on 16 vCPUs (Intel Xeon).", "Together these used 16 vCPU-minutes."]}}